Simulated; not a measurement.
{"formula": "CaAg3Al", "space_group": "P6_3/mmc", "property": "optical response and colour of a metal", "method": {"name": "r²SCAN", "program": "dft", "known_error": "In our tests on 21 metals, its reflectance near 633 nm missed the measured one by 4 percentage points in the median, but by 19 to 28 in copper, TiN and AuAl₂, and in an earlier test by 38 in VN."}, "notes": ["The spectrum is that of independent particles, without local fields or spin–orbit coupling. The free electrons' damping isn't calculated, but taken as 0.1 eV. The transitions between bands are smeared by 0.1 eV, and their lifetimes, which would smooth peaks and dips, are left out.", "A reflectance is a flat surface's at normal incidence, and the colour is that of its mirror reflection in daylight. They and ε are means over polarisations. The film is free-standing and has that mean ε, and the sunlight is AM1.5G. The sphere is far smaller than the wavelength, and a value for a range is a mean over photon energy.", "r²SCAN puts the filled d bands of Ag too high, so any transitions from them begin too low, in a true metal by some tenths of an eV.", "The lowest plasmon is taken as the first energy at which ε₁ rises through zero with an ε₂ under 2, or under 5 if that zero is sharp. The strongest peak of energy loss can lie far higher."], "structure": {"cell": {"a": 6.62, "c": 5.524}, "sites": [["Ca", "2c", "1/3", "2/3", 0.25], ["Ag", "6h", 0.8062, 0.6124, 0.25], ["Al", "2a", 0, 0, 0]], "relaxed_in": "r²SCAN", "starting_structure": "a calculated one from the Alexandria database"}, "values": {"unscreened_plasma_energy_of_free_electrons_eV": 4.5, "least_unscreened_plasma_energy_over_polarisations_eV": 4.02, "polarisation_of_plasmon_and_onset": "along c", "lowest_plasmon_eV": 7.37, "interband_onset_eV": null, "reflectance_percent": {"450 nm": 63, "550 nm": 70, "633 nm": 74, "650 nm": 75}, "permittivity_at_633_nm": {"ε1": -14, "ε2": 12}, "interband_ε2": {"0.5 eV": 62, "0.75 eV": 49, "1 eV": 58, "1.25 eV": 35, "1.5 eV": 26, "2 eV": 12, "3 eV": 6.1, "5 eV": 3.9}, "plasmonic_quality_−ε1/ε2_at_633_nm": 1.2, "colour_CIELAB": {"L*": 87, "a*": 0, "b*": 6, "C*": 6}, "sunlight_absorbed_by_an_opaque_piece_percent": 28, "daylight_through_a_10_nm_film_percent": 34, "width_of_hyperbolic_range_eV": 0.0, "absorption_of_a_small_sphere_in_water_um2_per_um3": {"400 to 700 nm": 25, "700 to 1350 nm": 3.2}, "mean_interband_ε2_from_800_to_2500_nm": 45}, "ground_state": {"method": "r²SCAN", "program": "dft", "energy_above_hull_meV_per_atom": 91, "magnetic_order": "none"}, "notes_on_the_results": {"notes": ["The free electrons' plasma energy is 4.50 eV (4.0 across c and 5.3 along c). The plasmon is given for light polarised along c, where the crystal conducts best. With the transitions between bands, the lowest plasmon lies at 7.37 eV, where that polarisation's ε₁ rises through zero and ε₂, with the free electrons' part, is 1.9. By axis, the lowest plasmons are: none under 8 eV (a zero at 0.71 eV is too damped) across c and 7.37 eV along c.", "For light polarised along c, the ε₂ of the transitions between bands is already over 1 at 0.3 eV, the lowest energy that is looked at, so no onset is given. A clear window, in which it stays under 1 just above the plasmon, is looked for only where the plasmon lies under 5 eV.", "At 633 nm, depending on the polarisation, it reflects 71% across c and 80% along c, a contrast of 9 points.", "The absorption of a small sphere of it in water has no strong, clear peak between 0.5 and 5 eV, but rises to 100 μm² per μm³ by 5 eV. The sphere's plasmon needs ε₁ near −3.5 and a small ε₂.", "From 7.38 eV to 8 eV, the highest that is looked at, ε₁ is negative for one polarisation and positive for another, and that is the widest of several such stretches. But to count as hyperbolic it has to be larger in size than ε₂ in both, and no such range is 0.05 eV wide. Within that stretch it comes nearest at 7.64 eV, where ε is −0.28 + 2.1i across c and 0.38 + 2.1i along c."]}, "run_times": {"this_property": ["r²SCAN single point with independent-particle optics (10 atoms, 392 k-points, 142 bands, k·p interpolation between the k-points): 2.1 min on 4 vCPUs (Intel Xeon)."]}}